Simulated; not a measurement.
{"formula": "Zr3Ti4As4", "space_group": "Immm", "property": "electric field gradients and quadrupole couplings", "method": {"name": "r²SCAN", "program": "dft", "known_error": "In our tests on 74 crystals, 83 quadrupole couplings of various elements lay typically 10% from the measured ones, and within 25% four times in five, though small ones can be far off."}, "notes": ["The gradients are for atoms at rest. Vzz is the tensor's principal value of largest size. A coupling is the size of eQVzz/h, for the isotope's tabulated quadrupole moment Q (Stone, IAEA, INDC(NDS)-0833, 2021). A site's number counts its element's sites in the structure's order."], "caution": "Some of these results are doubtful; see the notes after them.", "values": {"sites": {"Zr1": {"Vzz_1e21_V_per_m2": 4.98, "asymmetry": 0.21, "isotope": "91Zr", "quadrupole_coupling_size_MHz": 21.2, "highest_NQR_line_MHz": 6.3}, "Zr2": {"Vzz_1e21_V_per_m2": -5.91, "asymmetry": 0.28, "isotope": "91Zr", "quadrupole_coupling_size_MHz": 25.1, "highest_NQR_line_MHz": 7.43}, "Ti": {"Vzz_1e21_V_per_m2": -2.02, "asymmetry": 0.81, "isotope": "49Ti", "quadrupole_coupling_size_MHz": 12.1, "highest_NQR_line_MHz": 2.4}, "As1": {"Vzz_1e21_V_per_m2": 5.16, "asymmetry": 0.94, "Vzz_axis": "along b", "isotope": "75As", "quadrupole_coupling_size_MHz": 38.8, "highest_NQR_line_MHz": 22.1}, "As2": {"Vzz_1e21_V_per_m2": 6.7, "asymmetry": 0.76, "Vzz_axis": "along c", "isotope": "75As", "quadrupole_coupling_size_MHz": 50.4, "highest_NQR_line_MHz": 27.5}}}, "structure": {"cell": {"a": 3.599, "b": 7.703, "c": 14.13}, "sites": [["Zr", "2a", 0, 0, 0], ["Zr", "4j", 0.5, 0, 0.3902], ["Ti", "8l", 0, 0.3085, 0.3275], ["As", "4h", 0, 0.2067, 0.5], ["As", "4i", 0, 0, 0.2422]], "relaxed_in": "r²SCAN", "starting_structure": "a calculated one from the Alexandria database"}, "ground_state": {"method": "r²SCAN", "program": "dft", "energy_above_hull_meV_per_atom": 96, "magnetic_order": "none"}, "notes_on_the_results": {"notes": ["By Löwdin's projections, As1's p orbital along the axis of Vzz holds 1.26 electrons, and the two across it 1.31 each on average; As2's p orbital along the axis of Vzz holds 1.29 electrons, and the two across it 1.31 each on average. These counts move charge from anions to cations, so they compare only between sites with like neighbours, and to about 0.03 electron. In our tests an imbalance of under 0.2 electron followed the gradient poorly.", "At Zr1, Zr2 and Ti, a coarser mesh of k-points may change the gradient by up to a quarter, or by 0.04 × 10²¹ V/m² where it is small.", "Where the asymmetry is near 1, Vzz's sign and axis say little."]}, "run_times": {"this_property": ["r²SCAN single point with electric field gradients, 2 runs (11 atoms): 7 s (540 k-points) and 20 s (1,080 k-points) on 16 vCPUs.", "r²SCAN single point (11 atoms, 540 k-points): 13 s on 16 vCPUs (AMD EPYC).", "Together these used 11 vCPU-minutes."]}}